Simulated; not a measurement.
{"formula": "TlTi2Br6", "space_group": "C2/m", "property": "refractive index and optical absorption", "method": {"name": "r²SCAN+U+rVV10 by independent particles, moved to HSE06's gap, without excitons, local fields, phonons or spin–orbit coupling", "program": "dft", "known_error": "We have no test on magnets, and in our tests on 54 other crystals with direct gaps over 1.2 eV, it missed the refractive index measured below the gap by 3% on average."}, "notes": ["In a magnet one shift for all transitions is crude, and those within an ion's own shell, which colour many such crystals, are missing. If p, d or f levels of Tl form a band edge, spin–orbit coupling mixes them, which can brighten a weak or forbidden transition, though not one that parity forbids, and can shrink the spread between polarisations.", "HSE06 can hold up moments and open a false gap in a compound that is really a metal, as many with one d electron or a mixed valence are.", "The onsets share the error of HSE06's gap. In our tests on 44 magnetic insulators of 3d metals, HSE06 missed the measured gap, mostly an edge of absorption, by 0.7 eV on average, and was usually too wide.", "The remaining notes are on the crystal's structure and ground state.", "In our tests on five chlorides and bromides, the gap in r²SCAN with a U was up to 1.5 eV too narrow.", "r²SCAN+U+rVV10 can choose the wrong magnetic order, or give one to a crystal that really has none.", "With a U, an order of the d orbitals can distort a crystal far more than it really does."], "caution": "Some of these results are doubtful; see the notes after them.", "structure": {"cell": {"a": 6.79, "b": 11.472, "c": 7.412, "beta": 90.59}, "sites": [["Tl", "2a", 0, 0, 0], ["Ti", "4h", 0, 0.3416, 0.5], ["Br", "4i", 0.3735, 0, 0.7236], ["Br", "8j", 0.1724, 0.1767, 0.3029]], "relaxed_in": "r²SCAN+U+rVV10 (U = 1.4 eV on Ti)", "starting_structure": "a calculated one from the Alexandria database"}, "values": {"refractive_index_at_long_wavelengths": 2.34, "electronic_permittivity": 5.64, "refractive_index_at_589_nm": 1.97, "refractive_index_at_589_nm_by_polarisation": {"along b": 1.7, "perpendicular to the bc plane": 2.07, "along c": 2.15}, "birefringence_at_long_wavelengths": 0.91, "birefringence_at_589_nm": 0.454, "abbe_number": null, "onset_of_direct_absorption_at_1_per_μm_eV": 0.81, "onset_above_band_gap_eV": 0.03, "onset_of_direct_absorption_at_10_per_μm_eV": 0.92, "direct_absorption_at_589_nm_per_μm": 0.4, "efficiency_of_an_ideal_solar_cell_0.5_μm_thick_by_direct_absorption_percent": 17.6}, "ground_state": {"method": "r²SCAN+U+rVV10", "program": "dft", "energy_above_hull_meV_per_atom": 32, "magnetic_order": "ferromagnetic", "kind_of_order_is_decided_in_this_method": false}, "notes_on_the_results": {"notes": ["Every transition is moved up by 0.37 eV, which makes the least direct gap 0.81 eV, as in HSE06. The band gap in HSE06 is 0.78 eV, and without phonons nothing is absorbed between the two.", "The transition across r²SCAN+U+rVV10's least direct gap, at Γ, is weak: its Kane energy 2|p|²/m is 0.14 eV, as a mean over polarisations. No transition at that point up to 3.0 eV higher has a mean Kane energy of 1 eV.", "Some polarisation reaches 1 per μm at 0.81 eV, and each has done so by 2.17 eV. But they don't all reach it at once until 3.07 eV.", "Up to 8 eV, the mean ε₂, smoothed by 0.1 eV, has peaks of 7.4 at 0.9 eV, 0.50 at 3.2 eV and 5.2 at 6.3 eV.", "Light of 589 nm lies above the direct gap, so the index there is the real part of a complex one, which we haven't tested and which can change fast with the wavelength. The mean index rises by 0.2302 from 656 to 486 nm, for an Abbe number of 4.2, which doesn't count, since the crystal absorbs at or near those wavelengths.", "The mean indices, the absorption, its onsets and the efficiency are from n and k averaged over the three principal polarisations, whose permittivities are the eigenvalues of the complex tensor. The electronic permittivity is the mean of those eigenvalues in the static limit, and so needn't be the mean index squared. At 589 nm the three polarisations have indices of 1.70, 2.07 and 2.15, and coefficients 4πk/λ of 0.30, 0.41 and 0.49 per μm. The onsets that are given for single polarisations are for linear ones, which needn't be these. Where the polarisations differ much, a real film or powder can be far from their mean, depending on its grains' size and orientation.", "Sunlight (AM1.5G) offers 55.7 mA/cm² above the band gap of 0.78 eV, of which a film 500 nm thick on a mirror, with no reflection at its front, absorbs 39.0. With only the radiative loss of a perfect absorber with that gap, a film's efficiency would be 17.6%.", "The remaining notes are on the crystal's structure and ground state.", "The crystal's relaxation began in space group P-31m with 9 atoms in the primitive cell, and didn't keep that symmetry.", "The magnetic order is undecided, since the lowest states are too close to rank with confidence."]}, "run_times": {"this_property": ["HSE06 single point with band energies, 2 runs (9 atoms, 30 k-points, bands at 5 k-points, spin-polarised): 35 to 72 s each on 16 vCPUs (Intel Xeon).", "PBEsol+U single point, 2 runs (9 atoms, 12 k-points, spin-polarised): 11 to 13 s each on 4 vCPUs (Intel Xeon).", "PBEsol+U search for the lowest filling of the orbitals (9 atoms, 12 k-points, spin-polarised, light settings): 3.0 min on 4 vCPUs (Intel Xeon).", "r²SCAN+U+rVV10 single point with independent-particle optics (9 atoms, 196 k-points, 102 bands, k·p interpolation between the k-points, spin-polarised): 41 s on 16 vCPUs (Intel Xeon).", "r²SCAN+U+rVV10 single point with independent-particle optics (9 atoms, 196 k-points, 1 k-point for the optics, 23 empty bands, spin-polarised): 44 s on 16 vCPUs (Intel Xeon).", "Together these used 65 vCPU-minutes."]}}